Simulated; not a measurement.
{"formula": "Cu8TeS4", "space_group": "Cm", "property": "electric field gradients and quadrupole couplings", "method": {"name": "r²SCAN", "program": "dft", "known_error": "In our tests on 74 crystals, 83 quadrupole couplings of various elements lay typically 10% from the measured ones, and within 25% four times in five, though small ones can be far off."}, "notes": ["The gradients are for atoms at rest. Vzz is the tensor's principal value of largest size. A coupling is the size of eQVzz/h, for the isotope's tabulated quadrupole moment Q (Stone, IAEA, INDC(NDS)-0833, 2021). A site's number counts its element's sites in the structure's order.", "Spin–orbit coupling is left out, which can move the gradients at and beside Te. In our tests it moved some heavy elements' by next to nothing, and Bi's in Bi₂Se₃ by over half."], "caution": "Some of these results are doubtful; see the notes after them.", "values": {"sites": {"Cu1": {"Vzz_1e21_V_per_m2": 4.35, "asymmetry": 0.12, "Vzz_axis": "at 80° to its shortest bond (to S)", "isotope": "63Cu", "quadrupole_coupling_size_MHz": 23.1, "highest_NQR_line_MHz": 11.6}, "Cu2": {"Vzz_1e21_V_per_m2": 2.9, "asymmetry": 0.79, "Vzz_axis": "along c", "isotope": "63Cu", "quadrupole_coupling_size_MHz": 15.4, "highest_NQR_line_MHz": 8.46}, "Cu3": {"Vzz_1e21_V_per_m2": 6.05, "asymmetry": 0.51, "Vzz_axis": "at 83° to its shortest bond (to S)", "isotope": "63Cu", "quadrupole_coupling_size_MHz": 32.2, "highest_NQR_line_MHz": 16.8}, "Cu4": {"Vzz_1e21_V_per_m2": -4.49, "asymmetry": 0.44, "Vzz_axis": "at 13° to its shortest bond (to S)", "isotope": "63Cu", "quadrupole_coupling_size_MHz": 23.9, "highest_NQR_line_MHz": 12.3}, "Cu5": {"Vzz_1e21_V_per_m2": 4.87, "asymmetry": 0.48, "Vzz_axis": "at 68° to its shortest bond (to S)", "isotope": "63Cu", "quadrupole_coupling_size_MHz": 25.9, "highest_NQR_line_MHz": 13.4}, "Cu6": {"Vzz_1e21_V_per_m2": 4.42, "asymmetry": 0.71, "Vzz_axis": "at 89° to its shortest bond (to S)", "isotope": "63Cu", "quadrupole_coupling_size_MHz": 23.5, "highest_NQR_line_MHz": 12.7}, "Cu7": {"Vzz_1e21_V_per_m2": -3.16, "asymmetry": 0.11, "Vzz_axis": "towards a neighbouring S", "isotope": "63Cu", "quadrupole_coupling_size_MHz": 16.8, "highest_NQR_line_MHz": 8.43}, "Cu8": {"Vzz_1e21_V_per_m2": 3.61, "asymmetry": 0.54, "Vzz_axis": "at 68° to its shortest bond (to S)", "isotope": "63Cu", "quadrupole_coupling_size_MHz": 19.2, "highest_NQR_line_MHz": 10.1}, "Te": {"Vzz_1e21_V_per_m2": -16.6, "asymmetry": 0.94}, "S1": {"Vzz_1e21_V_per_m2": -7.07, "asymmetry": 0.07, "isotope": "33S", "quadrupole_coupling_size_MHz": 11.9, "highest_NQR_line_MHz": 5.94}, "S2": {"Vzz_1e21_V_per_m2": -5.81, "asymmetry": 0.52, "isotope": "33S", "quadrupole_coupling_size_MHz": 9.75, "highest_NQR_line_MHz": 5.09}, "S3": {"Vzz_1e21_V_per_m2": -4.66, "asymmetry": 0.19, "isotope": "33S", "quadrupole_coupling_size_MHz": 7.83, "highest_NQR_line_MHz": 3.94}, "S4": {"Vzz_1e21_V_per_m2": -5.69, "asymmetry": 0.12, "isotope": "33S", "quadrupole_coupling_size_MHz": 9.55, "highest_NQR_line_MHz": 4.78}}}, "structure": {"cell": {"a": 15.411, "b": 3.754, "c": 11.093, "beta": 133.35}, "sites": [["Cu", "2a", 0, 0, 0], ["Cu", "2a", -0.0029, 0, 0.6017], ["Cu", "2a", 0.1556, 0, 0.4131], ["Cu", "2a", 0.3844, 0, 0.6342], ["Cu", "2a", 0.3961, 0, 0.0301], ["Cu", "2a", 0.6186, 0, 0.8369], ["Cu", "2a", 0.6149, 0, 0.6094], ["Cu", "2a", 0.7782, 0, 0.4091], ["Te", "2a", 0.3719, 0, 0.3684], ["S", "2a", 0.1961, 0, 0.8194], ["S", "2a", 0.52, 0, 0.9134], ["S", "2a", 0.7367, 0, 0.5663], ["S", "2a", 0.9719, 0, 0.1711]], "relaxed_in": "r²SCAN", "starting_structure": "a calculated one from the Alexandria database"}, "ground_state": {"method": "r²SCAN", "program": "dft", "energy_above_hull_meV_per_atom": 75, "magnetic_order": "none"}, "notes_on_the_results": {"notes": ["By Löwdin's projections, Cu3's d orbitals hold 9.72 electrons, and dxy + dx²−y² − (dxz + dyz)/2 − dz² is −0.10, with z along the axis of Vzz; Cu4's d orbitals hold 9.79 electrons, and dxy + dx²−y² − (dxz + dyz)/2 − dz² is +0.03, with z along the axis of Vzz; Cu5's d orbitals hold 9.70 electrons, and dxy + dx²−y² − (dxz + dyz)/2 − dz² is −0.03, with z along the axis of Vzz. These counts move charge from anions to cations, so they compare only between sites with like neighbours, and to about 0.03 electron. A positive imbalance makes Vzz more positive, but uneven p orbitals, which aren't counted, often outweigh it.", "At Te, S1, S2, S3 and S4, a coarser mesh of k-points may change the gradient by up to a quarter, or by 0.04 × 10²¹ V/m² where it is small.", "Where the asymmetry is near 1, Vzz's sign and axis say little.", "The remaining notes are on the crystal's structure and ground state.", "Started from a learned potential's guess instead, DFT relaxes the crystal into another form, with space group Cm and 16.87 Å³ per atom, which is 9 meV per atom lower.", "Another structure of this formula, one from Alexandria in space group Cm too but with its atoms arranged differently, lies 8 meV per atom below the crystal."]}, "run_times": {"this_property": ["r²SCAN single point with electric field gradients, 2 runs (13 atoms): 32 s (432 k-points) and 1.9 min (882 k-points) on 16 vCPUs.", "r²SCAN single point (13 atoms, 432 k-points): 34 s on 16 vCPUs (AMD EPYC).", "Together these used 49 vCPU-minutes."]}}